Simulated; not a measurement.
{"formula": "AgAu5Sb6", "space_group": "C2/m", "property": "plasma frequency and Fermi velocity", "method": {"name": "r²SCAN", "program": "The DFT code and BoltzTraP2 26.3.1", "known_error": "In our tests on 28 metals, its plasma frequencies missed the measured ones by 13% in the median and were mostly too high, most of all in the magnets Fe and FeSn, at 1.7 and 2.6 times the measured."}, "notes": ["The sums over the Fermi surface are at 300 K, without spin–orbit coupling. The plasma frequency is Drude's, unscreened. All electrons are taken to have one mean free path λ, which isn't calculated. Correlations that make electrons heavier are left out."], "caution": "Some of these results are doubtful; see the notes after them.", "structure": {"cell": {"a": 7.041, "b": 12.097, "c": 6.967, "beta": 109.52}, "sites": [["Ag", "2a", 0, 0, 0], ["Au", "2d", 0, 0.5, 0.5], ["Au", "4g", 0, 0.3336, 0], ["Au", "4h", 0, 0.1673, 0.5], ["Sb", "4i", 0.2528, 0, 0.7369], ["Sb", "8j", 0.2441, 0.3305, 0.7473]], "relaxed_in": "r²SCAN", "starting_structure": "a calculated one from the Alexandria database"}, "values": {"plasma_frequency_eV": 7.04, "rms_fermi_velocity_1e5_m_per_s": 9.75, "resistivity_times_mean_free_path_1e-16_ohm_m2": 10.4, "lowest_plasma_frequency_eV": 6.73, "highest_plasma_frequency_eV": 7.26, "resistivity_times_mean_free_path_along_best_axis_1e-16_ohm_m2": 10.1, "resistivity_times_mean_free_path_along_worst_axis_1e-16_ohm_m2": 10.9}, "ground_state": {"method": "r²SCAN", "program": "dft", "energy_above_hull_meV_per_atom": 80, "magnetic_order": "none"}, "notes_on_the_results": {"notes": ["The plasma frequency is 7.26 eV along b, 7.13 along [101] and 6.73 along [10−1], with a root mean square of 7.04. On their own k-mesh, these sums have 0.46 states per eV and atom at the Fermi level.", "The resistivity times λ is 10.1 × 10⁻¹⁶ Ω m² along b, 10.2 at 4° from [101] and 10.9 at 4° from [10−1], with a harmonic mean of 10.4.", "These figures aren't quite converged: between the two densest k-meshes that were used, the lowest, the middle and the highest plasma frequency differ by 0.21, 0.19 and 0.29 eV, and their root mean square by 3%.", "A check of the slopes at some points suggests that the interpolation makes the plasma frequency about 5% too low."]}, "run_times": {"this_property": ["r²SCAN single point with band energies, 29 runs (12 atoms, 180 k-points): from 25 s (bands at 88 k-points) to 2.3 min (bands at 895 k-points) on 16 vCPUs, summing to 25 min.", "BoltzTraP2, band interpolation and Boltzmann transport, 4 runs (12 atoms, 8 bands): from 10 s (88 irreducible k-points) to 36 s (1,568 irreducible k-points) on 4 vCPUs, summing to 70 s.", "BoltzTraP2, band interpolation and Boltzmann transport, 2 runs (12 atoms, 8 bands): 67 s (4,578 irreducible k-points) and 7.3 min (12,530 irreducible k-points) on 32 vCPUs (AMD EPYC).", "Together these used 11 vCPU-hours."]}}